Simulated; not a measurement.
{"formula": "Pd2SnGe", "space_group": "P2_1/c", "property": "band gap", "method": {"name": "HSE06, without phonons or spin–orbit coupling", "program": "dft", "known_error": "In our tests HSE06 closed several narrow gaps, of up to 0.3 eV, and an optical one of 0.75 eV. A zero can also be false where the real crystal has a lower symmetry."}, "values": {"band_gap_eV": 0.0, "band_gap_with_spin_orbit_eV": null}, "structure": {"cell": {"a": 7.398, "b": 6.485, "c": 5.934, "beta": 90.14}, "sites": [["Pd", "4e", 0.1048, 0.1919, 0.4973], ["Pd", "4e", 0.346, 0.7009, 0.0084], ["Sn", "4e", 0.3769, 0.095, 0.1991], ["Ge", "4e", 0.1191, 0.5666, 0.3123]], "relaxed_in": "r²SCAN", "starting_structure": "a calculated one from the Alexandria database"}, "ground_state": {"method": "r²SCAN", "program": "dft", "energy_above_hull_meV_per_atom": 5, "band_gap_eV": 0.0, "band_gap_with_spin_orbit_eV": 0.0, "magnetic_order": "none"}, "notes_on_the_results": {"notes": ["HSE06 with spin–orbit coupling wasn't run, since so plain a metal would have no gap with it either."]}, "run_times": {"this_property": ["HSE06 single point with band energies (16 atoms, 54 k-points, bands at 10 k-points): 45 s on 16 vCPUs (AMD EPYC)."]}}